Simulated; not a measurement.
{"formula": "CdAu2O4", "space_group": "I4_1/a", "property": "band gap", "method": {"name": "HSE06, without phonons or spin–orbit coupling, but for the values that name the coupling", "program": "dft", "known_error": "In our one test on a compound with trivalent Cu, Ag or Au, the mixed-valent AgO, HSE06's gap was a few tenths of an eV narrower than the measured one, though it often overstates other metals' gaps between d levels."}, "notes": ["If this gap lies between the filled and the empty d levels of Au, excitations within that shell can absorb light far below it.", "The change that spin–orbit coupling makes to the gap is from HSE06 made self-consistent with it."], "values": {"band_gap_eV": 2.97, "gap_type": "direct", "valence_top_at": "Γ", "conduction_bottom_at": "Γ", "least_direct_gap_eV": 2.97, "band_gap_with_spin_orbit_eV": 2.98, "least_direct_gap_with_spin_orbit_eV": 2.98}, "structure": {"origin_choice": 2, "cell": {"a": 5.941, "c": 10.09}, "sites": [["Cd", "4a", 0, 0.25, 0.125], ["Au", "8d", 0, 0, 0.5], ["O", "16f", 0.1634, 0.0482, 0.3281]], "relaxed_in": "r²SCAN", "starting_structure": "a guess, made by putting other elements into another crystal's structure, and relaxing or resizing it with learned potentials"}, "ground_state": {"method": "r²SCAN", "program": "dft", "energy_above_hull_meV_per_atom": 0, "band_gap_eV": 1.74, "band_gap_with_spin_orbit_eV": 1.75, "magnetic_order": "none"}, "notes_on_the_results": {"notes": ["In hindsight, the test on AgO probably shows no error of HSE06's."]}, "run_times": {"this_property": ["HSE06 single point with band energies, 2 runs (14 atoms): 7 s (3×3×3 k-mesh, bands at 1 k-point) and 23 s (4×4×4 k-mesh, bands at 2 k-points) on 16 vCPUs (AMD EPYC).", "HSE06+SOC single point with band energies (14 atoms, 3×3×3 k-mesh, bands at 1 k-point): 46 s on 16 vCPUs (AMD EPYC).", "Together these used 20 vCPU-minutes."]}}